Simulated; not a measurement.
{"formula": "Cs7Ni4F15", "space_group": "P2_1/c", "property": "band gap", "method": {"name": "HSE06, without phonons or spin–orbit coupling", "program": "dft", "known_error": "In our tests on 44 magnetic insulators of 3d metals, HSE06 missed the measured gap, mostly an edge of absorption, by 0.7 eV on average, and was usually too wide."}, "notes": ["Excitations within a partly filled d shell can absorb light far below this gap.", "Coordinates of k are in the reciprocal axes of the conventional cell.", "The remaining notes are on the crystal's structure and ground state.", "r²SCAN+U can choose the wrong magnetic order, or give one to a crystal that really has none."], "structure": {"cell": {"a": 7.873, "b": 10.876, "c": 11.466, "beta": 92.79}, "sites": [["Cs", "2a", 0, 0, 0], ["Cs", "4e", 0.1625, 0.1542, 0.3036], ["Cs", "4e", 0.3305, 0.0045, 0.6678], ["Cs", "4e", 0.4973, 0.1805, 0.0275], ["Ni", "4e", 0.0768, 0.6623, 0.9296], ["Ni", "4e", 0.2575, 0.6729, 0.7299], ["F", "2c", 0, 0, 0.5], ["F", "4e", 0.0216, 0.6021, 0.7614], ["F", "4e", 0.1478, 0.2357, 0.5554], ["F", "4e", 0.1676, 0.7353, 0.0834], ["F", "4e", 0.1698, 0.691, 0.337], ["F", "4e", 0.3099, 0.5928, 0.8941], ["F", "4e", 0.3308, 0.5272, 0.6439], ["F", "4e", 0.4843, 0.7485, 0.7229]], "relaxed_in": "r²SCAN+U (U = 2.4 eV on Ni)", "starting_structure": "a calculated one from the Materials Project"}, "values": {"band_gap_eV": 6.21, "gap_type": "direct", "valence_top_at": "Γ", "conduction_bottom_at": "Γ", "least_direct_gap_eV": 6.21, "sizes_of_the_largest_moments_within_atomic_spheres_μB": {"Ni": 1.74}}, "ground_state": {"method": "r²SCAN+U", "program": "dft", "energy_above_hull_meV_per_atom": 0, "band_gap_eV": 5.1, "magnetic_order": "antiferromagnetic"}, "notes_on_the_results": {"notes": ["The valence bands are as high at the zone-boundary point k = (0.5, 0, 0), to within 0.01 eV."]}, "run_times": {"this_property": ["HSE06 single point with band energies (52 atoms, 6 k-points, bands at 6 k-points, spin-polarised): 3.0 min on 32 vCPUs (AMD EPYC)."]}}